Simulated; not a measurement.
{"formula": "YPdPtAl", "space_group": "P6_3mc", "property": "Bader charges", "method": {"name": "r²SCAN, with Bader's analysis of the density", "program": "our DFT code", "known_error": "In our tests on over 100 crystals, our DFT code's and VASP's mean charges of an element differed by 0.01 e in the median, and by about 0.3 e at most, in perchlorates, where our DFT code's match a calculation with all the electrons."}, "notes": ["A Bader charge is not an oxidation state: in a salt it's usually smaller, and in an alloy it also counts how the atoms share the space.", "Our own script averages the atoms' charges, and gives any maximum of the density on a bond between two like atoms of a non-metal or metalloid to those atoms.", "Electrons between the atoms, as in an electride, count as an atom's unless the density has a maximum there.", "The values leave out spin–orbit coupling."], "values": {"mean_charges_e": {"Y": 1.8, "Pd": -1.29, "Pt": -2.21, "Al": 1.7}, "mean_basin_volumes_Å3": {"Y": 14.6, "Pd": 23.2, "Pt": 28.2, "Al": 8.7}}, "structure": {"cell": {"a": 4.325, "c": 9.22}, "sites": [["Y", "2b", "1/3", "2/3", 0], ["Pd", "2b", "1/3", "2/3", 0.3302], ["Pt", "2b", "1/3", "2/3", 0.6704], ["Al", "2a", 0, 0, 0.2404]], "relaxed_in": "r²SCAN", "starting_structure": "a calculated one from the Open Quantum Materials Database"}, "ground_state": {"method": "r²SCAN", "program": "our DFT code", "energy_above_hull_meV_per_atom": 12, "magnetic_order": "none"}, "run_times": {"this_property": ["Our DFT code, r²SCAN single point with Bader charges (8 atoms, 864 k-points): 26 s on 4 vCPUs (AMD EPYC)."]}}